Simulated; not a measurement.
{"title": "Electromigration barriers: the Si vacancy on LaSi2(101)", "crystal": {"formula": "LaSi2", "structure": "ThSi2 type", "space group": "I4_1/amd (141)", "r²SCAN conventional cell's edges in Å, and its angles": [4.376, 4.376, 13.696, 90.0, 90.0, 90.0]}, "face": "A bare cut whose top atoms have shifted to the lowest form that was found within its own cell. The learned potentials PET-MAD and PET-OMat searched each of this plane's 6 cuts for such forms, and DFT relaxed their lowest few. Such a form can have a whole layer shifted, or atoms exchanged. Another cut was the lowest before that search, but in deeper slabs this form lies 0.20 J/m² (about 20% of the plane's surface energy) under it in r²SCAN. The lower one is richer in Si, so their order is that for a stoichiometric bulk's chemical potentials at 300 °C, and can reverse in a bulk that is short of Si. There was no search for a wider reconstruction. It has Si outermost. Those cuts are all between whole layers. A face with only part of its top layer wasn't among them, and can be lower.", "method": "Plane-wave PAW DFT, in a periodic slab of 204 atoms, 10.1 Å thick, with its lowest layers held, about 15 Å of vacuum and a dipole correction, at the perfect crystal's lattice at 0 K, with no spin–orbit coupling or zero-point energy. The learned potential PET-MAD proposed the starting structures, and gives none of the values. Structures and vibrations are r²SCAN's, without spin, with 0.25 eV of Gaussian smearing and k-points about 0.24 Å⁻¹ apart. Energies are single points on an interpolated mesh that is twice as fine, extrapolated from 0.15 eV of smearing to none, each with a search for lower electronic and magnetic states at 0.24 Å⁻¹. PBEsol and RPBE take those structures, scaled to their own volumes of the crystal. The smooth cutoff's middle is 360 eV in r²SCAN and 360 eV in the others. In our usual cell, of 85 sites, the defect came too near its own image, so the whole search was repeated in this wider one. Forms or routes that had seemed lower in a narrower cell were then tried in this one by DFT, where they fitted. The runs below include every cell's, and our tests of size began from the usual cells. The chemical potentials come from a bulk cell of 96 sites. The vibrations of the saddle of hop 2, the saddle of hop 3 and the saddle of hop 12 were run separately, in 111 minutes on an H100, and aren't among its listed runs.", "lab_check": "This method missed its lab check. The main method differed from 11 measured barriers of a metal's own adatom, on faces of Al, Cu, Ir, Rh and W, by 22% on average (9 too high), and gave no value for 1 more. Our limit for passing is 20%. Vacancies, formation energies and compounds' faces are unchecked.", "our_tests": "In r²SCAN, on pure metals, larger slabs moved 47 defects' easiest barriers on average by 5% of their mean size (0.29 eV at most, and 8 by over 10%), their formation energies by 10% (0.22 eV, and 22), and 39 activation energies by 4% (0.28 eV, and 7). Denser k-points moved barriers and activation energies by under 1% on average, and δD's prefactor by up to twofold. Compounds' faces weren't tested so. A search can miss a lower form or route. ", "about": "As this defect travels it carries 1 Si atom the other way. A migration barrier is the highest saddle of the lowest route found on which the defect advances without end, over the lowest form that has the same atoms, which needn't lie on that route. How much it carries depends on its number too, so the activation energy adds its formation energy, with atoms taken from or given to the bulk. That is an effective energy at 300 °C, with the chemical potentials that the bulk's single defects set at the exact composition. δD is its number per area in equilibrium, with its vibrations' entropy, times its diffusion coefficient and an atom's volume, on a terrace with no steps or thermal expansion. Neither δD nor the activation energy is given where it forms for under 0.15 eV in this slab, since a face with so cheap a defect wouldn't stay in this form. Rates are from classical harmonic transition-state theory, with the forms in equilibrium with each other, and are poor for barriers under about 0.15 eV. All methods use r²SCAN's vibrations of all the free atoms, in which any mode under 0.7 THz counts as that, but for a saddle's unstable one. Diffusion is that of a walk on the listed hops. A hop with no prefactor of its own takes that of r²SCAN's limiting one, and a form with no vibrations of its own takes the entropy of r²SCAN's lowest. The walk's count of parallel paths can be threefold off. The temperatures stand for a working chip, an accelerated test and the hottest step in making its wiring, at zero pressure. The current's force isn't calculated here. Lengths are in Å, volumes in Å³, charges in e and moments in μB. Bader charges are rough, and are left out where the program found their basins unstable.", "search": {"about": "The potential tried hops of near atoms of either element into an empty site, and of two in a chain where one alone fell back. The defect had to stay within about 5 Å across, with at most three further misplaced atoms or empty sites, and no deeper than 1.6 Å. That width left out its displaced neighbours. A second search, from another seed, went on from the first. It sought no saddle over 7 eV. r²SCAN screened the likely hops by single points, and refined the lowest routes by climbing-image elastic bands.", "on the potential": {"forms": 67, "elastic bands": 1081}, "in r²SCAN": {"single points": 45, "relaxations": 14, "elastic bands": 22}}, "effective formation energy of its lowest form, eV": {"r²SCAN": -0.01, "PBEsol": 0.27, "RPBE": 0.09, "spread": "0.28 eV, or 225% of their mean size"}, "supercell": [[13.1292, -14.378, 0.0], [13.1292, 14.378, 0.0], [0.0, 0.0, 26.0]], "top layers of the clean face, in r²SCAN": {"Si": {"mean Bader charge": -0.36}}, "forms, with energies over each method's lowest": [{"form": 1, "energy, eV": {"r²SCAN": 0.0, "PBEsol": 0.0, "RPBE": 0.0}, "in r²SCAN": {"parts": [{"part": "Si vacancy", "site's depth under the top": 0.0, "neighbours": {"Si": "2 at 2.59, 2 at 2.61, 1 at 2.68"}, "neighbours in the perfect cell": {"Si": "1 at 2.40, 2 at 2.56, 2 at 2.80"}, "neighbours' mean Bader charges": {"Si": -0.48}}], "structure": {"elements, in order": "Si48La36Si95La24", "positions": [[4.3764, 1.552, 7.1868], [4.3764, 3.7763, 7.8976], [15.3174, -9.5645, 8.229], [15.3174, -7.3402, 8.9397], [8.7528, 1.552, 7.1868], [8.7528, 3.7763, 7.8976], [6.5646, 4.8135, 8.229], [6.5646, 7.0378, 8.9397], [10.941, 8.741, 7.1868], [10.941, 10.9653, 7.8976], [21.882, -2.3755, 8.229], [21.8819, -0.1512, 8.9397], [10.941, -5.637, 7.1868], [10.941, -3.4127, 7.8976], [8.7528, -2.3755, 8.229], [8.7528, -0.1512, 8.9397], [13.1292, 1.552, 7.1868], [13.1292, 3.7763, 7.8976], [10.941, 4.8135, 8.229], [10.941, 7.0378, 8.9397], [15.3174, 8.741, 7.1868], [15.3174, 10.9653, 7.8976], [13.1292, 12.0025, 8.229], [13.1292, 14.2268, 8.9397], [15.3174, -5.637, 7.1868], [15.3174, -3.4127, 7.8976], [13.1292, -2.3755, 8.229], [13.1292, -0.1512, 8.9397], [17.5056, 1.552, 7.1868], [17.5056, 3.7763, 7.8976], [15.3174, 4.8135, 8.229], [15.3174, 7.0378, 8.9397], [6.5646, -5.637, 7.1868], [6.5646, -3.4127, 7.8976], [4.3764, -2.3755, 8.229], [4.3764, -0.1512, 8.9397], [19.6938, -5.637, 7.1868], [19.6938, -3.4127, 7.8976], [17.5056, -2.3755, 8.229], [17.5056, -0.1512, 8.9397], [21.882, 1.552, 7.1868], [21.882, 3.7763, 7.8976], [19.6938, 4.8135, 8.229], [19.6938, 7.0378, 8.9397], [13.1292, -12.826, 7.1868], [13.1292, -10.6017, 7.8976], [10.941, -9.5645, 8.229], [10.941, -7.3402, 8.9397], [17.5056, -7.7863, 6.5], [2.1882, 1.9981, 9.6265], [17.5056, -9.1184, 10.6687], [8.7528, 6.5917, 6.5], [6.5646, 1.9981, 9.6265], [8.7528, 5.2596, 10.6687], [24.0701, -0.5973, 6.5], [8.7528, 9.1871, 9.6265], [24.0701, -1.9294, 10.6687], [10.941, -0.5973, 6.5], [8.7528, -5.1909, 9.6265], [10.941, -1.9294, 10.6687], [13.1292, 6.5917, 6.5], [10.941, 1.9981, 9.6265], [13.1292, 5.2596, 10.6687], [2.1882, -0.5973, 6.5], [13.1292, 9.1871, 9.6265], [2.1882, -1.9294, 10.6687], [15.3174, -0.5973, 6.5], [13.1292, -5.1909, 9.6265], [15.3174, -1.9294, 10.6687], [17.5056, 6.5917, 6.5], [15.3174, 1.9981, 9.6265], [17.5056, 5.2596, 10.6687], [6.5646, -0.5973, 6.5], [17.5056, 9.1871, 9.6265], [6.5646, -1.9294, 10.6687], [19.6938, -0.5973, 6.5], [17.5056, -5.1909, 9.6265], [19.6938, -1.9294, 10.6687], [8.7528, -7.7863, 6.5], [19.6938, 1.9981, 9.6265], [8.7528, -9.1184, 10.6687], [13.1292, -7.7863, 6.5], [24.0701, 1.9981, 9.6265], [13.1292, -9.1184, 10.6687], [4.3773, 0.2837, 11.3042], [4.3825, 2.5045, 12.0625], [15.3286, -10.8754, 12.4001], [15.3182, -8.6551, 13.0273], [15.1468, -6.0545, 16.0695], [4.3748, 1.1812, 15.9469], [2.1845, 1.9825, 16.5807], [8.7539, 0.2862, 11.3053], [8.7488, 2.5089, 12.0649], [6.5638, 3.5126, 12.4127], [6.5584, 5.7364, 13.0547], [6.5415, 6.1494, 15.4971], [8.7572, 1.1953, 15.9496], [6.5637, 1.9963, 16.5765], [17.4323, -7.6137, 16.6248], [10.9387, 7.4717, 11.3061], [10.9402, 9.6926, 12.0624], [21.8813, -3.6855, 12.4084], [21.8753, -1.4636, 13.0467], [21.8721, -1.0691, 15.4811], [10.9452, 8.3715, 15.9403], [8.7683, 9.1974, 16.5403], [19.6907, -0.4123, 16.651], [10.9429, -6.9064, 11.3033], [10.9482, -4.6985, 12.0779], [8.7573, -3.6792, 12.4065], [8.7522, -1.4596, 13.0503], [8.7565, -1.0562, 15.4901], [11.1104, -6.0553, 16.0692], [8.8584, -5.2092, 16.5071], [6.5685, -0.4113, 16.6507], [13.1291, 0.2863, 11.3021], [13.1292, 2.5076, 12.0631], [10.9375, 3.5069, 12.4051], [10.9375, 5.7277, 13.0488], [10.9165, 6.1237, 15.4885], [13.1292, 1.2056, 15.9339], [10.9434, 2.0053, 16.5885], [8.7236, 6.7919, 16.6523], [15.3197, 7.4717, 11.3061], [15.3182, 9.6927, 12.0624], [13.1291, 10.6927, 12.4097], [13.1291, 12.9152, 13.0439], [13.1295, 13.3038, 15.4795], [15.3128, 8.3717, 15.9401], [13.1294, 9.1583, 16.6041], [24.0605, -0.4267, 16.6434], [15.3155, -6.9063, 11.3032], [15.3104, -4.6983, 12.0777], [13.1293, -3.6992, 12.4088], [13.1293, -1.4682, 13.0467], [13.1295, -1.0446, 15.4759], [15.3236, -8.2698, 15.4367], [13.1284, -4.9374, 16.4055], [10.9527, -0.4011, 16.6507], [17.5045, 0.2861, 11.3053], [17.5094, 2.5087, 12.0647], [15.3209, 3.5069, 12.4049], [15.3207, 5.7277, 13.0487], [15.3429, 6.1236, 15.4882], [17.5015, 1.1955, 15.9493], [15.3152, 2.0052, 16.5882], [13.1321, 6.7578, 16.6188], [6.5696, -6.9041, 11.3084], [6.5693, -4.6872, 12.075], [4.3771, -3.6855, 12.4083], [4.3829, -1.4636, 13.0467], [4.3862, -1.0685, 15.4814], [6.5917, -5.9898, 16.0347], [17.491, 9.1973, 16.5395], [2.1981, -0.4263, 16.6433], [19.6889, -6.9041, 11.3081], [19.6893, -4.6874, 12.075], [17.5013, -3.679, 12.4064], [17.5063, -1.4595, 13.0503], [17.5022, -1.056, 15.4901], [19.6667, -5.9893, 16.0351], [17.399, -5.2096, 16.506], [15.3062, -0.4012, 16.651], [21.8811, 0.2836, 11.3042], [21.8759, 2.5045, 12.0624], [19.6943, 3.5125, 12.4122], [19.7, 5.736, 13.055], [19.7172, 6.1489, 15.4979], [21.8841, 1.1808, 15.9468], [19.6954, 1.9952, 16.5779], [17.5365, 6.7916, 16.6519], [13.1291, -14.0953, 11.304], [13.1294, -11.8721, 12.0449], [10.9301, -10.8759, 12.4], [10.9401, -8.6554, 13.0269], [10.9362, -8.2709, 15.436], [13.1284, -13.2084, 15.958], [24.0734, 1.9822, 16.5841], [8.8288, -7.6135, 16.6244], [2.1936, 0.6857, 13.6169], [4.3957, 4.0025, 14.949], [6.5673, 0.6944, 13.6191], [8.736, 4.0156, 14.9418], [8.7452, 7.8848, 13.6211], [10.9338, 11.189, 14.941], [8.7791, -6.4955, 13.6297], [10.9432, -3.1729, 14.9556], [10.941, 0.7, 13.6172], [13.1292, 4.0274, 14.9401], [13.1292, 7.882, 13.6227], [15.325, 11.189, 14.9408], [13.1289, -6.5222, 13.6579], [15.3153, -3.173, 14.9548], [15.3173, 0.7001, 13.6171], [17.5223, 4.0155, 14.9412], [17.5133, 7.8845, 13.621], [6.5797, -3.2007, 14.968], [17.4796, -6.4954, 13.6293], [19.6783, -3.2012, 14.9673], [19.6912, 0.6945, 13.6193], [21.8627, 4.0028, 14.9484], [24.0644, 0.6858, 13.6175], [13.1299, -10.4377, 14.8426]]}}}, {"form": 2, "energy, eV": {"r²SCAN": 0.24, "PBEsol": 0.33, "RPBE": 0.21}, "in r²SCAN": {"parts": [{"part": "Si vacancy", "site's depth under the top": 0.7}]}}, {"form": 3, "energy, eV": {"r²SCAN": 0.41, "PBEsol": 0.56, "RPBE": 0.45}, "in r²SCAN": {"parts": [{"part": "Si vacancy", "site's depth under the top": 0.0}, {"part": "Si vacancy", "site's depth under the top": 0.0}, {"part": "Si adatom", "height over the top": 0.57, "straight beneath": "Si, 9.0 down", "neighbours": {"Si": "1 at 2.33, 1 at 2.38", "La": "1 at 3.22"}}], "the parts' distances from each other": [7.51, 3.13, 4.9]}}, {"form": 4, "energy, eV": {"r²SCAN": 0.43, "PBEsol": 0.59, "RPBE": 0.38}, "in r²SCAN": {"parts": [{"part": "Si vacancy", "site's depth under the top": 0.0}, {"part": "Si vacancy", "site's depth under the top": 0.0}, {"part": "Si adatom", "height over the top": 1.37, "straight beneath": "Si, 5.9 down", "neighbours": {"Si": "1 at 2.41, 2 at 2.45"}}], "the parts' distances from each other": [4.38, 3.64, 3.64]}}, {"form": 5, "energy, eV": {"r²SCAN": 0.44, "PBEsol": 0.27, "RPBE": 0.31}, "in r²SCAN": {"parts": [{"part": "Si vacancy", "site's depth under the top": 0.0}]}}, {"form": 6, "energy, eV": {"r²SCAN": 0.59, "PBEsol": 0.75, "RPBE": 0.54}, "in r²SCAN": {"parts": [{"part": "Si vacancy", "site's depth under the top": 0.0}, {"part": "Si vacancy", "site's depth under the top": 0.0}, {"part": "Si adatom", "height over the top": 1.37, "straight beneath": "Si, 10.8 down", "neighbours": {"Si": "1 at 2.36, 1 at 2.49, 1 at 2.55"}}], "the parts' distances from each other": [7.51, 5.06, 3.39]}}, {"form": 7, "energy, eV": {"r²SCAN": 0.7, "PBEsol": 0.93, "RPBE": 0.75}, "in r²SCAN": {"parts": [{"part": "Si vacancy", "site's depth under the top": 0.0}, {"part": "Si vacancy", "site's depth under the top": 0.0}, {"part": "Si adatom", "height over the top": 0.98, "straight beneath": "Si, 2.4 down", "neighbours": {"Si": "1 at 2.39, 1 at 2.42, 1 at 2.49"}}], "the parts' distances from each other": [7.51, 2.54, 6.7]}}, {"form": 8, "energy, eV": {"r²SCAN": 0.81, "PBEsol": 0.98, "RPBE": 0.74}, "in r²SCAN": {"parts": [{"part": "Si vacancy", "site's depth under the top": 0.7}, {"part": "Si vacancy", "site's depth under the top": 0.0}, {"part": "Si adatom", "height over the top": 0.59, "straight beneath": "Si, 9.0 down", "neighbours": {"Si": "1 at 2.41, 1 at 2.46, 1 at 2.57"}}], "the parts' distances from each other": [5.63, 4.25, 3.32], "other atoms far off any site, with that distance": [["Si", 0.92]]}}, {"form": 9, "energy, eV": {"r²SCAN": 0.96, "PBEsol": 1.01, "RPBE": 0.85}, "in r²SCAN": {"parts": [{"part": "Si vacancy", "site's depth under the top": 1.2}], "other atoms far off any site, with that distance": [["Si", 0.94], ["Si", 0.93]]}}, {"form": 10, "energy, eV": {"r²SCAN": 0.99, "PBEsol": 1.31, "RPBE": 1.02}, "in r²SCAN": {"parts": [{"part": "Si vacancy", "site's depth under the top": 0.7}, {"part": "Si vacancy", "site's depth under the top": 0.0}, {"part": "Si adatom", "height over the top": 1.02, "straight beneath": "Si, 2.4 down", "neighbours": {"Si": "2 at 2.41, 1 at 2.49"}}], "the parts' distances from each other": [5.63, 5.79, 2.65]}}, {"form": 11, "energy, eV": {"r²SCAN": 1.19, "PBEsol": 1.27, "RPBE": 1.11}, "in r²SCAN": {"parts": [{"part": "Si vacancy", "site's depth under the top": 0.0}, {"part": "Si vacancy", "site's depth under the top": 0.0}, {"part": "Si adatom", "height over the top": 1.04, "straight beneath": "Si, 2.4 down", "neighbours": {"Si": "1 at 2.40, 1 at 2.42, 1 at 2.49"}}], "the parts' distances from each other": [5.26, 4.33, 2.7]}}, {"form": 12, "energy, eV": {"r²SCAN": 1.26, "PBEsol": 1.32, "RPBE": 1.17}, "in r²SCAN": {"parts": [{"part": "Si vacancy", "site's depth under the top": 0.0}, {"part": "Si vacancy", "site's depth under the top": 0.0}, {"part": "Si adatom", "height over the top": 0.45, "straight beneath": "Si, 8.9 down", "neighbours": {"Si": "1 at 2.32, 1 at 2.38", "La": "1 at 3.12"}}], "the parts' distances from each other": [5.26, 2.77, 3.25], "other atoms far off any site, with that distance": [["Si", 0.65]]}}], "hops, with energies likewise": [{"hop": 1, "from form": 1, "to form": 1, "moves": ["Si goes 2.55 Å, from Si's site to Si's site", "Si goes 2.55 Å, from Si's site to Si's site"], "saddle, eV": {"r²SCAN": 0.64, "PBEsol": 1.0, "RPBE": 0.69}, "r²SCAN Vineyard prefactor from form 1, THz": 1.8}, {"hop": 2, "from form": 2, "to form": 5, "moves": ["Si goes 2.16 Å, from Si's site to Si's site"], "saddle, eV": {"r²SCAN": 0.8, "PBEsol": 0.68, "RPBE": 0.67}, "r²SCAN Vineyard prefactor from form 1, THz": 5.5}, {"hop": 3, "from form": 1, "to form": 2, "moves": ["Si goes 2.47 Å, from Si's site to Si's site"], "saddle, eV": {"r²SCAN": 0.76, "PBEsol": 0.87, "RPBE": 0.72}, "r²SCAN Vineyard prefactor from form 1, THz": 2.3}, {"hop": 4, "from form": 4, "to form": 1, "moves": ["Si goes 3.61 Å, from off the sites to Si's site"], "saddle, eV": {"r²SCAN": 0.81, "PBEsol": 1.05, "RPBE": 0.74}}, {"hop": 5, "from form": 5, "to form": 1, "moves": ["Si goes 2.6 Å, from Si's site to Si's site"], "saddle, eV": {"r²SCAN": 0.96, "PBEsol": 0.9, "RPBE": 0.81}}, {"hop": 6, "from form": 7, "to form": 1, "moves": ["Si goes 2.53 Å, from off the sites to Si's site"], "saddle, eV": {"r²SCAN": 0.78, "PBEsol": 1.0, "RPBE": 0.82}}, {"hop": 7, "from form": 3, "to form": 7, "moves": ["Si goes 1.82 Å"], "saddle, eV": {"r²SCAN": 0.85, "PBEsol": 0.97, "RPBE": 0.88}}, {"hop": 8, "from form": 2, "to form": 9, "moves": ["Si goes 2.07 Å, from Si's site to Si's site"], "saddle, eV": {"r²SCAN": 1.13, "PBEsol": 1.03, "RPBE": 0.97}}, {"hop": 9, "from form": 1, "to form": 9, "moves": ["Si goes 1.88 Å, from Si's site to off the sites"], "saddle, eV": {"r²SCAN": 1.27, "PBEsol": 1.22, "RPBE": 1.14}}, {"hop": 10, "from form": 2, "to form": 10, "moves": ["Si goes 2.65 Å, from Si's site to off the sites"], "saddle, eV": {"r²SCAN": 1.14, "PBEsol": 1.42, "RPBE": 1.14}}, {"hop": 11, "from form": 5, "to form": 11, "moves": ["Si goes 2.7 Å, from Si's site to off the sites"], "saddle, eV": {"r²SCAN": 1.32, "PBEsol": 1.36, "RPBE": 1.22}}, {"hop": 12, "from form": 6, "to form": 3, "moves": ["Si goes 3.26 Å"], "saddle, eV": {"r²SCAN": 1.13, "PBEsol": 1.31, "RPBE": 1.09}, "r²SCAN Vineyard prefactor from form 1, THz": 3.6}, {"hop": 13, "from form": 1, "to form": 6, "moves": ["Si goes 2.62 Å, from Si's site to Si's site", "Si goes 2.18 Å, from Si's site to off the sites"], "saddle, eV": {"r²SCAN": 1.24, "PBEsol": 1.43, "RPBE": 1.21}, "r²SCAN Vineyard prefactor from form 1, THz": 5.3}, {"hop": 14, "from form": 8, "to form": 10, "moves": ["Si goes 1.74 Å", "Si goes 1.13 Å, from off the sites to Si's site"], "saddle, eV": {"r²SCAN": 1.22, "PBEsol": 1.41, "RPBE": 1.21}}, {"hop": 15, "from form": 12, "to form": 11, "moves": ["Si goes 1.59 Å"], "saddle, eV": {"r²SCAN": 1.44, "PBEsol": 1.48, "RPBE": 1.36}}], "directions": {"along [010]": {"the hops in one period of r²SCAN's route, each in some orientation and sense": [1], "limiting hop": {"r²SCAN": 1, "PBEsol": 2, "RPBE": 2}, "migration barrier, eV": {"r²SCAN": 0.64, "PBEsol": 0.68, "RPBE": 0.67, "spread": "0.04 eV, or 7% of their mean size"}, "activation energy, with its formation, eV": {"PBEsol": 0.95}, "rates": {"r²SCAN unstable mode, i THz": 1.1, "r²SCAN Vineyard prefactor from form 1, in the fixed cell, THz": 1.8, "prefactor in a method with another limiting hop or lowest form, from r²SCAN's vibrations of those, as used, THz": {"PBEsol": 5.5, "RPBE": 5.5}, "log10 of the passages over one such saddle each way, per second, over the number of defects in the lowest form": {"100 °C": {"r²SCAN": 3.7, "PBEsol": 3.6, "RPBE": 3.8, "spread": 0.2}, "300 °C": {"r²SCAN": 6.7, "PBEsol": 6.8, "RPBE": 6.9, "spread": 0.2}, "400 °C": {"r²SCAN": 7.5, "PBEsol": 7.7, "RPBE": 7.8, "spread": 0.3}}}, "log10 of the defect's own diffusion coefficient at 300 °C, in cm²/s": {"r²SCAN": -8.0, "PBEsol": -8.3, "RPBE": -7.9}, "log10 of δD, in cm³/s": {"100 °C": {"PBEsol": -23.3, "spread": 0.0}, "300 °C": {"PBEsol": -18.9, "spread": 0.0}, "400 °C": {"PBEsol": -17.6, "spread": 0.0}}, "limiting saddle, in r²SCAN": {"moving atoms": [{"element": "Si", "off the straight line": 0.48, "neighbours": {"Si": "2 at 2.21, 1 at 2.41"}}, {"element": "Si", "off the straight line": 0.48, "neighbours": {"Si": "2 at 2.21, 1 at 2.41"}}], "structure": {"elements, in order": "Si48La36Si95La24", "positions": [[4.3764, 1.552, 7.1868], [4.3764, 3.7763, 7.8976], [15.3174, -9.5645, 8.229], [15.3174, -7.3402, 8.9397], [8.7528, 1.552, 7.1868], [8.7528, 3.7763, 7.8976], [6.5646, 4.8135, 8.229], [6.5646, 7.0378, 8.9397], [10.941, 8.741, 7.1868], [10.941, 10.9653, 7.8976], [21.882, -2.3755, 8.229], [21.882, -0.1512, 8.9397], [10.941, -5.637, 7.1868], [10.941, -3.4127, 7.8976], [8.7528, -2.3755, 8.229], [8.7528, -0.1512, 8.9397], [13.1292, 1.552, 7.1868], [13.1292, 3.7763, 7.8976], [10.941, 4.8135, 8.229], [10.941, 7.0378, 8.9397], [15.3174, 8.741, 7.1868], [15.3174, 10.9653, 7.8976], [13.1292, 12.0025, 8.229], [13.1292, 14.2268, 8.9397], [15.3174, -5.637, 7.1868], [15.3174, -3.4127, 7.8976], [13.1292, -2.3755, 8.229], [13.1292, -0.1512, 8.9397], [17.5056, 1.552, 7.1868], [17.5056, 3.7763, 7.8976], [15.3174, 4.8135, 8.229], [15.3174, 7.0378, 8.9397], [6.5646, -5.637, 7.1868], [6.5646, -3.4127, 7.8976], [4.3764, -2.3755, 8.229], [4.3764, -0.1512, 8.9397], [19.6938, -5.637, 7.1868], [19.6938, -3.4127, 7.8976], [17.5056, -2.3755, 8.229], [17.5056, -0.1512, 8.9397], [21.882, 1.552, 7.1868], [21.882, 3.7763, 7.8976], [19.6938, 4.8135, 8.229], [19.6938, 7.0378, 8.9397], [13.1292, -12.826, 7.1868], [13.1292, -10.6017, 7.8976], [10.941, -9.5645, 8.229], [10.941, -7.3402, 8.9397], [17.5056, -7.7863, 6.5], [2.1882, 1.9981, 9.6265], [17.5056, -9.1184, 10.6687], [8.7528, 6.5917, 6.5], [6.5646, 1.9981, 9.6265], [8.7528, 5.2596, 10.6687], [24.0701, -0.5973, 6.5], [8.7528, 9.1871, 9.6265], [24.0701, -1.9294, 10.6687], [10.941, -0.5973, 6.5], [8.7528, -5.1909, 9.6265], [10.941, -1.9294, 10.6687], [13.1292, 6.5917, 6.5], [10.941, 1.9981, 9.6265], [13.1292, 5.2596, 10.6687], [2.1882, -0.5973, 6.5], [13.1292, 9.1871, 9.6265], [2.1882, -1.9294, 10.6687], [15.3174, -0.5973, 6.5], [13.1292, -5.1909, 9.6265], [15.3174, -1.9294, 10.6687], [17.5056, 6.5917, 6.5], [15.3174, 1.9981, 9.6265], [17.5056, 5.2596, 10.6687], [6.5646, -0.5973, 6.5], [17.5056, 9.1871, 9.6265], [6.5646, -1.9294, 10.6687], [19.6938, -0.5973, 6.5], [17.5056, -5.1909, 9.6265], [19.6938, -1.9294, 10.6687], [8.7528, -7.7863, 6.5], [19.6938, 1.9981, 9.6265], [8.7528, -9.1184, 10.6687], [13.1292, -7.7863, 6.5], [24.0701, 1.9981, 9.6265], [13.1292, -9.1184, 10.6687], [4.3744, 0.2967, 11.304], [4.3691, 2.5243, 12.0631], [15.3173, -10.8328, 12.4141], [15.3173, -8.5981, 13.0775], [14.2141, -6.3536, 16.6097], [4.3836, 1.1921, 15.9618], [2.1881, 2.0193, 16.5361], [8.7505, 0.291, 11.3009], [8.7558, 2.5086, 12.0635], [6.5698, 3.5161, 12.4024], [6.5919, 5.7343, 13.0392], [6.6223, 6.1091, 15.4539], [8.7582, 1.1832, 15.9475], [6.5744, 2.0078, 16.5664], [16.4189, -6.3506, 16.6048], [10.9437, 7.471, 11.3047], [10.9551, 9.6982, 12.0537], [21.904, -3.6783, 12.3985], [21.907, -1.449, 13.028], [21.9172, -1.0612, 15.4797], [10.9528, 8.3615, 15.9169], [8.8239, 9.1285, 16.6988], [19.6949, -0.448, 16.6318], [10.9371, -6.9058, 11.3117], [10.9244, -4.6853, 12.0491], [8.7308, -3.6783, 12.3984], [8.7276, -1.4491, 13.028], [8.7172, -1.0614, 15.4796], [10.8183, -6.0149, 15.9448], [8.6819, -5.2493, 16.6987], [6.5407, -0.4026, 16.648], [13.1282, 0.2733, 11.3031], [13.1316, 2.4959, 12.0583], [10.9495, 3.498, 12.4002], [10.9513, 5.7191, 13.0455], [10.9825, 6.1055, 15.4852], [13.1393, 1.1462, 15.9207], [10.961, 1.955, 16.5902], [8.7614, 6.7191, 16.6343], [15.3174, 7.4707, 11.3045], [15.3173, 9.6983, 12.0507], [13.138, 10.6944, 12.4067], [13.1337, 12.9235, 13.0315], [13.1441, 13.3289, 15.4692], [15.3168, 8.3693, 15.8843], [13.1413, 9.1539, 16.6036], [24.094, -0.4026, 16.6481], [15.3174, -6.8979, 11.3212], [15.3175, -4.7248, 12.1697], [13.118, -3.7172, 12.4035], [13.1343, -1.4974, 13.0481], [13.1431, -1.1114, 15.4686], [15.3173, -8.1785, 15.4829], [12.6685, -4.7725, 16.6726], [10.9396, -0.448, 16.6319], [17.5065, 0.2733, 11.303], [17.503, 2.4959, 12.0582], [15.3173, 3.4851, 12.4065], [15.3173, 5.7109, 13.034], [15.3172, 6.1058, 15.4693], [17.4952, 1.146, 15.9205], [15.3173, 1.9381, 16.6164], [13.1639, 6.7546, 16.6381], [6.5619, -6.9069, 11.3047], [6.5505, -4.6798, 12.0537], [4.3676, -3.6836, 12.4067], [4.3718, -1.4545, 13.0314], [4.3615, -1.0491, 15.4691], [6.5533, -6.0165, 15.917], [17.4929, 9.153, 16.6032], [2.1884, -0.3935, 16.652], [19.6978, -6.9059, 11.3116], [19.7105, -4.6853, 12.0488], [17.5169, -3.7173, 12.4035], [17.5004, -1.4975, 13.0481], [17.4916, -1.1116, 15.4684], [19.8165, -6.015, 15.9442], [17.9667, -4.7724, 16.6741], [15.3176, -0.4688, 16.6507], [21.8843, 0.2912, 11.3009], [21.8788, 2.5087, 12.0635], [19.6851, 3.4981, 12.4003], [19.6834, 5.7192, 13.0455], [19.6516, 6.1056, 15.4852], [21.8765, 1.1834, 15.9476], [19.6735, 1.9551, 16.5899], [17.4695, 6.7542, 16.6378], [13.1311, -14.0813, 11.304], [13.1363, -11.8537, 12.0632], [10.9356, -10.8616, 12.4025], [10.9139, -8.6435, 13.0393], [10.8827, -8.2688, 15.4538], [13.1217, -13.1859, 15.9616], [24.0604, 2.0078, 16.5669], [8.7431, -7.6589, 16.6344], [2.1881, 0.6992, 13.6111], [4.386, 3.9566, 14.8747], [6.5605, 0.7035, 13.6151], [8.8022, 3.9982, 14.926], [8.7717, 7.8962, 13.634], [10.985, 11.2045, 14.914], [8.734, -6.4817, 13.6341], [10.8736, -3.1255, 14.8424], [10.9438, 0.6858, 13.6099], [13.1444, 3.98, 14.9333], [13.1356, 7.8762, 13.6126], [15.3174, 11.1945, 14.9242], [13.0661, -6.4824, 13.7134], [15.3171, -3.3239, 15.116], [15.3174, 0.6608, 13.6168], [17.4901, 3.9797, 14.9332], [17.4989, 7.8761, 13.6126], [6.5203, -3.1739, 14.9142], [17.5693, -6.4827, 13.7127], [19.7613, -3.1258, 14.8427], [19.6908, 0.6857, 13.6099], [21.8321, 3.9984, 14.926], [24.0742, 0.7036, 13.6152], [13.1193, -10.4213, 14.875]]}}}, "across [010]": {"the hops in one period of r²SCAN's route, each in some orientation and sense": [13, 12, 7, 6], "limiting hop": {"r²SCAN": 13, "PBEsol": 13, "RPBE": 13}, "migration barrier, eV": {"r²SCAN": 1.24, "PBEsol": 1.43, "RPBE": 1.21, "spread": "0.22 eV, or 17% of their mean size"}, "activation energy, with its formation, eV": {"PBEsol": 1.7}, "rates": {"r²SCAN unstable mode, i THz": 2.6, "r²SCAN Vineyard prefactor from form 1, in the fixed cell, THz": 5.3, "log10 of the passages over one such saddle each way, per second, over the number of defects in the lowest form": {"100 °C": {"r²SCAN": -4.0, "PBEsol": -6.6, "RPBE": -3.6, "spread": 3.0}, "300 °C": {"r²SCAN": 1.9, "PBEsol": 0.1, "RPBE": 2.1, "spread": 2.0}, "400 °C": {"r²SCAN": 3.5, "PBEsol": 2.0, "RPBE": 3.7, "spread": 1.7}}}, "log10 of the defect's own diffusion coefficient at 300 °C, in cm²/s": {"r²SCAN": -12.2, "PBEsol": -13.9, "RPBE": -11.9}, "log10 of δD, in cm³/s": {"100 °C": {"PBEsol": -32.4, "spread": 0.0}, "300 °C": {"PBEsol": -24.5, "spread": 0.0}, "400 °C": {"PBEsol": -22.3, "spread": 0.0}}, "limiting saddle, in r²SCAN": {"moving atoms": [{"element": "Si", "off the straight line": 0.41, "neighbours": {"Si": "2 at 2.30, 1 at 2.36"}, "Bader charge": -0.35}, {"element": "Si", "off the straight line": 0.13, "neighbours": {"Si": "1 at 2.36, 1 at 2.56, 1 at 2.63"}, "Bader charge": 0.09}], "structure": {"elements, in order": "Si48La36Si95La24", "positions": [[4.3764, 1.552, 7.1868], [4.3764, 3.7763, 7.8976], [15.3174, -9.5645, 8.229], [15.3174, -7.3402, 8.9397], [8.7528, 1.552, 7.1868], [8.7528, 3.7763, 7.8976], [6.5646, 4.8135, 8.229], [6.5646, 7.0378, 8.9397], [10.941, 8.741, 7.1868], [10.941, 10.9653, 7.8976], [21.882, -2.3755, 8.229], [21.882, -0.1512, 8.9397], [10.941, -5.637, 7.1868], [10.941, -3.4127, 7.8976], [8.7528, -2.3755, 8.229], [8.7528, -0.1512, 8.9397], [13.1292, 1.552, 7.1868], [13.1292, 3.7763, 7.8976], [10.941, 4.8135, 8.229], [10.941, 7.0378, 8.9397], [15.3174, 8.741, 7.1868], [15.3174, 10.9653, 7.8976], [13.1292, 12.0025, 8.229], [13.1292, 14.2268, 8.9397], [15.3174, -5.637, 7.1868], [15.3174, -3.4127, 7.8976], [13.1292, -2.3755, 8.229], [13.1292, -0.1512, 8.9397], [17.5056, 1.552, 7.1868], [17.5056, 3.7763, 7.8976], [15.3174, 4.8135, 8.229], [15.3174, 7.0378, 8.9397], [6.5646, -5.637, 7.1868], [6.5646, -3.4127, 7.8976], [4.3764, -2.3755, 8.229], [4.3764, -0.1512, 8.9397], [19.6938, -5.637, 7.1868], [19.6938, -3.4127, 7.8976], [17.5056, -2.3755, 8.229], [17.5056, -0.1512, 8.9397], [21.882, 1.552, 7.1868], [21.882, 3.7763, 7.8976], [19.6938, 4.8135, 8.229], [19.6938, 7.0378, 8.9397], [13.1292, -12.826, 7.1868], [13.1292, -10.6017, 7.8976], [10.941, -9.5645, 8.229], [10.941, -7.3402, 8.9397], [17.5056, -7.7863, 6.5], [2.1882, 1.9981, 9.6265], [17.5056, -9.1184, 10.6687], [8.7528, 6.5917, 6.5], [6.5646, 1.9981, 9.6265], [8.7528, 5.2596, 10.6687], [24.0701, -0.5973, 6.5], [8.7528, 9.1871, 9.6265], [24.0701, -1.9294, 10.6687], [10.941, -0.5973, 6.5], [8.7528, -5.1909, 9.6265], [10.941, -1.9294, 10.6687], [13.1292, 6.5917, 6.5], [10.941, 1.9981, 9.6265], [13.1292, 5.2596, 10.6687], [2.1882, -0.5973, 6.5], [13.1292, 9.1871, 9.6265], [2.1882, -1.9294, 10.6687], [15.3174, -0.5973, 6.5], [13.1292, -5.1909, 9.6265], [15.3174, -1.9294, 10.6687], [17.5056, 6.5917, 6.5], [15.3174, 1.9981, 9.6265], [17.5056, 5.2596, 10.6687], [6.5646, -0.5973, 6.5], [17.5056, 9.1871, 9.6265], [6.5646, -1.9294, 10.6687], [19.6938, -0.5973, 6.5], [17.5056, -5.1909, 9.6265], [19.6938, -1.9294, 10.6687], [8.7528, -7.7863, 6.5], [19.6938, 1.9981, 9.6265], [8.7528, -9.1184, 10.6687], [13.1292, -7.7863, 6.5], [24.0701, 1.9981, 9.6265], [13.1292, -9.1184, 10.6687], [4.3756, 0.2834, 11.3104], [4.3845, 2.4963, 12.0792], [15.3313, -10.887, 12.3726], [15.3135, -8.6754, 13.0344], [15.1432, -6.0591, 16.0553], [4.3419, 1.1888, 16.1289], [2.1743, 2.2826, 16.3429], [8.75, 0.2873, 11.3085], [8.7473, 2.5091, 12.0701], [6.564, 3.5182, 12.4077], [6.5604, 5.7416, 13.0551], [6.5433, 6.1537, 15.5008], [8.7539, 1.2027, 15.973], [6.5564, 2.0287, 16.5202], [17.4267, -7.6144, 16.6178], [10.9363, 7.4699, 11.3042], [10.929, 9.69, 12.0579], [21.8689, -3.6775, 12.4069], [21.8668, -1.4551, 13.0495], [21.8893, -1.0151, 15.4973], [10.9309, 8.3613, 15.9715], [8.7464, 9.1986, 16.5356], [19.6839, -0.3959, 16.659], [10.9416, -6.9072, 11.3039], [10.9477, -4.697, 12.0766], [8.7567, -3.673, 12.4124], [8.7516, -1.4528, 13.0576], [8.7373, -1.0466, 15.4961], [11.1205, -6.0641, 16.0618], [8.871, -5.2201, 16.5158], [6.4956, -0.391, 16.662], [13.1302, 0.2865, 11.3034], [13.1327, 2.5095, 12.062], [10.9407, 3.5076, 12.4048], [10.9343, 5.7285, 13.0506], [10.9139, 6.1237, 15.494], [13.142, 1.2114, 15.9263], [10.9494, 2.0096, 16.5737], [8.7185, 6.7951, 16.6545], [15.3191, 7.475, 11.3053], [15.3231, 9.6957, 12.064], [13.1237, 10.6822, 12.3884], [13.1477, 12.9136, 13.0014], [12.9472, 13.3282, 15.2876], [15.3195, 8.3845, 15.9632], [13.1206, 9.1864, 16.5488], [24.047, -0.449, 16.535], [15.3145, -6.9096, 11.2999], [15.3107, -4.6988, 12.074], [13.1294, -3.6999, 12.408], [13.1327, -1.4677, 13.0435], [13.1175, -1.0392, 15.4682], [15.3114, -8.2771, 15.432], [13.1313, -4.9376, 16.407], [10.9183, -0.3916, 16.643], [17.5105, 0.2871, 11.3111], [17.5128, 2.5095, 12.0691], [15.3233, 3.51, 12.4059], [15.3234, 5.7337, 13.0475], [15.3419, 6.1437, 15.4856], [17.5118, 1.2014, 15.9621], [15.3156, 2.0071, 16.5888], [13.1256, 6.7802, 16.6201], [6.5685, -6.8995, 11.3081], [6.5689, -4.6819, 12.0772], [4.3832, -3.6669, 12.4138], [4.3773, -1.4484, 13.0615], [4.3867, -1.0344, 15.5047], [6.6021, -5.9872, 16.0268], [17.505, 9.2122, 16.5278], [1.1328, 0.2505, 16.6578], [19.6856, -6.9028, 11.3079], [19.6829, -4.6864, 12.077], [17.498, -3.6713, 12.4079], [17.5168, -1.4523, 13.0606], [17.4969, -1.0473, 15.4982], [19.6486, -5.9819, 16.0192], [17.3873, -5.2115, 16.5212], [15.2779, -0.3977, 16.6397], [21.867, 0.2865, 11.2991], [21.8695, 2.5075, 12.0563], [19.6936, 3.518, 12.4132], [19.7029, 5.7432, 13.0508], [19.718, 6.1498, 15.4959], [21.9304, 1.2339, 16.0963], [19.6846, 2.0068, 16.5886], [17.5415, 6.8063, 16.6499], [13.1323, -14.095, 11.2916], [13.1395, -11.9029, 12.0851], [10.9321, -10.8672, 12.3821], [10.9463, -8.6603, 13.032], [10.9526, -8.2876, 15.4406], [13.1849, -12.4168, 17.8679], [24.2389, 1.913, 16.3694], [8.8264, -7.6231, 16.6144], [2.1938, 0.6847, 13.6555], [4.3956, 4.0125, 14.9406], [6.5573, 0.7021, 13.6334], [8.7364, 4.0128, 14.9534], [8.741, 7.8867, 13.6241], [10.8929, 11.1479, 14.9311], [8.7866, -6.4969, 13.6309], [10.9403, -3.1662, 14.96], [10.9457, 0.7028, 13.615], [13.133, 4.0311, 14.9461], [13.1223, 7.8788, 13.6175], [15.2864, 11.1678, 14.9007], [13.1314, -6.5265, 13.6531], [15.311, -3.1637, 14.9537], [15.3233, 0.7035, 13.6168], [17.5215, 4.0223, 14.9482], [17.516, 7.891, 13.6221], [6.5801, -3.1882, 14.976], [17.4722, -6.493, 13.6287], [19.6925, -3.1708, 14.9786], [19.7121, 0.7139, 13.6421], [21.8793, 4.0045, 14.9368], [24.0344, 0.6842, 13.5573], [13.1343, -10.4885, 14.8978]]}}}}, "in a cell of 85 sites, which isn't used": {"effective formation energy, eV": {"r²SCAN": -0.02, "PBEsol": 0.24, "RPBE": 0.09}, "migration barrier, eV": {"along [010]": {"r²SCAN": 0.71, "PBEsol": 0.7, "RPBE": 0.7}, "across [010]": {"r²SCAN": 1.39, "PBEsol": 1.52, "RPBE": 1.31}}}, "in a cell of 136 sites, which isn't used": {"effective formation energy, eV": {"r²SCAN": 0.02, "PBEsol": 0.28, "RPBE": 0.12}, "migration barrier, eV": {"along [010]": {"r²SCAN": 0.74, "PBEsol": 0.65, "RPBE": 0.61}, "across [010]": {"r²SCAN": 1.67, "PBEsol": 1.55, "RPBE": 1.53}}}, "for reference, copper's vacancy on (111), calculated alike": {"migration barrier, eV": {"r²SCAN": 0.74, "PBEsol": 0.75, "RPBE": 0.63}, "activation energy, with its formation, eV": {"r²SCAN": 1.61, "PBEsol": 1.68, "RPBE": 1.35}}, "doubts": ["Some of these results are doubtful; see the notes after them."], "notes_on_the_results": {"doubts": ["The potential's search left paths untried or unsettled that might be lower across [010].", "From r²SCAN with 136 sites to r²SCAN with the 204 that are used, its barrier across [010] goes from 1.67 to 1.24 eV. That may come from the cell, or from a form or route that one search missed.", "In r²SCAN the Si vacancy on (101) forms for under 0.15 eV, so in equilibrium this face wouldn't stay in this form."]}, "run_times": ["r²SCAN relaxation of the crystal, and its stresses in each functional, in the DFT code (6 atoms): 198 s on 16 vCPUs (AMD EPYC).", "r²SCAN relaxation of the clean face in the DFT code (17 atoms): 10 s on 16 vCPUs (AMD EPYC 9R45).", "r²SCAN relaxation, 28 runs (84 to 204 atoms): 9 to 24 s each on one H100.", "r²SCAN single point, with a search for lower electronic states, in the DFT code, 52 runs (84 to 204 atoms): 18 to 78 s each on one H100.", "PBEsol single point, with a search for lower electronic states, in the DFT code, 51 runs (84 to 204 atoms): 15 to 25 s each on one H100.", "RPBE single point, with a search for lower electronic states, in the DFT code, 53 runs (84 to 204 atoms): 15 to 29 s each on one H100.", "r²SCAN vibrations in the DFT code, 2 runs (85 to 204 atoms): 56 to 133 s each on one H100.", "search for forms and paths on a learned potential, 3 runs (84 to 203 atoms): 4,380 to 10,603 s each on 16 vCPUs (AMD EPYC).", "r²SCAN single points on proposed structures in the DFT code, 7 runs (84 to 203 atoms): 355 to 884 s each on 16 vCPUs (AMD EPYC 9755, Intel Xeon).", "r²SCAN climbing-image elastic band in the DFT code, 42 runs (84 to 203 atoms): 22 to 107 s each on one H100.", "r²SCAN relaxation, 3 runs (84 to 135 atoms): 73 to 253 s each on 16 vCPUs (AMD EPYC 9755, Intel Xeon 6975P-C).", "r²SCAN single point, with a search for lower electronic states, in the DFT code, 10 runs (84 atoms): 308 to 1,691 s each on 16 vCPUs (AMD EPYC, Intel Xeon, Intel Xeon 6975P-C).", "PBEsol single point, with a search for lower electronic states, in the DFT code, 11 runs (84 atoms): 159 to 705 s each on 16 vCPUs (AMD EPYC, Intel Xeon).", "RPBE single point, with a search for lower electronic states, in the DFT code, 9 runs (84 atoms): 201 to 467 s each on 16 vCPUs (AMD EPYC, Intel Xeon, Intel Xeon 6975P-C).", "r²SCAN vibrations, for some of the atoms, in the DFT code, 33 runs (84 to 203 atoms): 1,931 to 23,281 s each on 16 vCPUs (AMD EPYC, AMD EPYC 9755, Intel Xeon, Intel Xeon 6975P-C, Intel Xeon Platinum 8375C, Intel Xeon Platinum 8488C).", "RPBE single point, with a search for lower electronic states, in the DFT code, in which at least one calculation stopped for want of memory, 10 runs (135 to 136 atoms): 248 to 691 s each on 16 vCPUs (AMD EPYC, AMD EPYC 9755, Intel Xeon, Intel Xeon 6975P-C).", "r²SCAN vibrations in the DFT code (136 atoms): 3,155 s on 16 vCPUs (AMD EPYC).", "r²SCAN single points on proposed structures in the DFT code, 13 runs (135 to 203 atoms): 13 to 24 s each on one H100.", "r²SCAN vibrations, for some of the atoms, in the DFT code, 25 runs (135 to 203 atoms): 164 to 303 s each on one H100.", "r²SCAN single point, with a search for lower electronic states, in the DFT code, in which at least one calculation stopped for want of memory, 8 runs (135 atoms): 405 to 1,299 s each on 16 vCPUs (AMD EPYC 9755, Intel Xeon, Intel Xeon 6975P-C, Intel Xeon Platinum 8488C).", "PBEsol single point, with a search for lower electronic states, in the DFT code, in which at least one calculation stopped for want of memory, 7 runs (135 atoms): 197 to 627 s each on 16 vCPUs (AMD EPYC, AMD EPYC 9755, Intel Xeon, Intel Xeon 6975P-C).", "r²SCAN single point, with a search for lower electronic states, in the DFT code, in which at least one calculation stopped for want of memory (135 atoms): 1,089 s on 32 vCPUs (AMD EPYC 9755).", "r²SCAN climbing-image elastic band in the DFT code, 2 runs (203 atoms): 1,402 to 5,595 s each on 16 vCPUs (Intel Xeon).", "search for forms and paths on a learned potential (203 atoms): 4,997 s on 32 vCPUs (AMD EPYC)."]}